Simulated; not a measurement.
{"formula": "Mg2TiRh4In", "space_group": "P4/mmm", "property": "optical response and colour of a metal", "method": {"name": "r²SCAN", "program": "dft", "known_error": "In our tests on 21 metals, its reflectance near 633 nm missed the measured one by 4 percentage points in the median, but by 19 to 28 in copper, TiN and AuAl₂, and in an earlier test by 38 in VN."}, "notes": ["The spectrum is that of independent particles, without local fields or spin–orbit coupling. The free electrons' damping isn't calculated, but taken as 0.1 eV. The transitions between bands are smeared by 0.1 eV, and their lifetimes, which would smooth peaks and dips, are left out.", "A reflectance is a flat surface's at normal incidence, and the colour is that of its mirror reflection in daylight. They and ε are means over polarisations. The film is free-standing and has that mean ε, and the sunlight is AM1.5G. The sphere is far smaller than the wavelength, and a value for a range is a mean over photon energy.", "The lowest plasmon is taken as the first energy at which ε₁ rises through zero with an ε₂ under 2, or under 5 if that zero is sharp. The strongest peak of energy loss can lie far higher. Over 8 eV ε₁ often grazes zero, so the plasmon can be many eV wide, and another zero could have counted. Its energy hasn't been tested against measurement."], "values": {"unscreened_plasma_energy_of_free_electrons_eV": 3.91, "least_unscreened_plasma_energy_over_polarisations_eV": 3.78, "polarisation_of_plasmon_and_onset": "none, as they are those of the mean ε", "lowest_plasmon_eV": 15.34, "interband_onset_eV": null, "reflectance_percent": {"450 nm": 52, "550 nm": 54, "633 nm": 53, "650 nm": 53}, "permittivity_at_633_nm": {"ε1": 5.2, "ε2": 22}, "interband_ε2": {"0.5 eV": 36, "0.75 eV": 37, "1 eV": 35, "1.25 eV": 26, "1.5 eV": 24, "2 eV": 22, "3 eV": 17, "5 eV": 8.3}, "colour_CIELAB": {"L*": 78, "a*": -1, "b*": 1, "C*": 2}, "sunlight_absorbed_by_an_opaque_piece_percent": 44, "daylight_through_a_10_nm_film_percent": 20, "width_of_hyperbolic_range_eV": 0.0, "absorption_of_a_small_sphere_in_water_um2_per_um3": {"400 to 700 nm": 13, "700 to 1350 nm": 5.2}, "mean_interband_ε2_from_800_to_2500_nm": 31}, "structure": {"cell": {"a": 4.371, "c": 6.288}, "sites": [["Mg", "1a", 0, 0, 0], ["Mg", "1d", 0.5, 0.5, 0.5], ["Ti", "1b", 0, 0, 0.5], ["Rh", "4i", 0, 0.5, 0.2608], ["In", "1c", 0.5, 0.5, 0]], "relaxed_in": "r²SCAN", "starting_structure": "a calculated one from the Open Quantum Materials Database"}, "ground_state": {"method": "r²SCAN", "program": "dft", "energy_above_hull_meV_per_atom": 0, "magnetic_order": "none"}, "notes_on_the_results": {"notes": ["The free electrons' plasma energy is 3.91 eV (3.8 across c and 4.2 along c). The mean ε₁ first rises through zero at 0.76 eV, but with an ε₂ of 40 that is too damped to count as a plasmon. The lowest zero that is sharp, or has little loss, is the plasmon at 15.34 eV.", "The mean ε₂ of the transitions between bands is already over 1 at 0.3 eV, the lowest energy that is looked at, so no onset is given. A clear window, in which it stays under 1 just above the plasmon, is looked for only where the plasmon lies under 5 eV.", "At 633 nm, depending on the polarisation, it reflects 54% across c and 50% along c, a contrast of 4 points.", "The absorption of a small sphere of it in water has no strong, clear peak between 0.5 and 5 eV, but rises to 62 μm² per μm³ by 5 eV. The sphere's plasmon needs ε₁ near −3.5 and a small ε₂.", "From 0.62 eV to 1.33 eV, ε₁ is negative for one polarisation and positive for another, and that is the widest of several such stretches. But to count as hyperbolic it has to be larger in size than ε₂ in both, and no such range is 0.05 eV wide. Within that stretch it comes nearest at 0.84 eV, where ε is 9.4 + 40i across c and −12 + 34i along c."]}, "run_times": {"this_property": ["r²SCAN single point with independent-particle optics (8 atoms, 490 k-points, 63 empty bands): 19 min on 4 vCPUs (AMD EPYC)."]}}